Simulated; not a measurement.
{"formula": "VPt9Ga2", "space_group": "P4/mmm", "property": "Bader charges", "method": {"name": "r²SCAN, with Bader's analysis of the density", "program": "our DFT code", "known_error": "In our tests on over 100 crystals, our DFT code's and VASP's mean charges of an element differed by 0.01 e in the median, and by about 0.3 e at most, in perchlorates, where our DFT code's match a calculation with all the electrons."}, "notes": ["Sites are numbered by element in the order of the structure's list, and are given only where an element's atoms differ by 0.05 e or more.", "A Bader charge is not an oxidation state: in a salt it's usually smaller, and in an alloy it also counts how the atoms share the space.", "Our own script averages the atoms' charges, and gives any maximum of the density on a bond between two like atoms of a non-metal or metalloid to those atoms.", "Electrons between the atoms, as in an electride, count as an atom's unless the density has a maximum there.", "The values leave out spin–orbit coupling.", "The remaining notes are on the crystal's structure and ground state.", "r²SCAN can give a metal moments that are too large, or that the real one lacks, and can choose the wrong order."], "caution": "The crystal's structure or ground state is in some doubt; see the notes after the results.", "structure": {"cell": {"a": 3.903, "c": 11.713}, "sites": [["V", "1a", 0, 0, 0], ["Pt", "1c", 0.5, 0.5, 0], ["Pt", "2e", 0, 0.5, 0.5], ["Pt", "2h", 0.5, 0.5, 0.3317], ["Pt", "4i", 0, 0.5, 0.1629], ["Ga", "2g", 0, 0, 0.3362]], "relaxed_in": "r²SCAN", "starting_structure": "a calculated one, made by putting other elements into a structure from the Materials Project or the Crystallography Open Database and relaxing it with the learned potential PET-OMat"}, "values": {"mean_charges_e": {"V": 1.45, "Pt": -0.38, "Ga": 0.98}, "charges_of_unlike_sites_e": {"Pt1": -0.41, "Pt2": -0.35, "Pt3": -0.36, "Pt4": -0.39}, "mean_basin_volumes_Å3": {"V": 8.9, "Pt": 16.5, "Ga": 10.4}}, "ground_state": {"method": "r²SCAN", "program": "our DFT code", "energy_above_hull_meV_per_atom": 0, "magnetic_order": "ferromagnetic", "kind_of_order_is_decided_in_this_method": false}, "notes_on_the_results": {"notes": ["The remaining notes are on the crystal's structure and ground state.", "The magnetic order is undecided, since the lowest states are too close to rank with confidence."]}, "run_times": {"this_property": ["Our DFT code, r²SCAN single point with Bader charges (12 atoms, 648 k-points, spin-polarised): 41 s on 16 vCPUs (AMD EPYC)."]}}